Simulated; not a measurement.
{"formula": "KTl2NpBr8", "space_group": "C2/m", "property": "band gap", "method": {"name": "HSE06, without phonons or spin–orbit coupling", "program": "dft", "known_error": "We have no test on such magnets, and in our tests on four magnetic dioxides of actinides HSE06 missed the measured gap by 0.3 eV on average."}, "notes": ["The least direct gap is taken within one spin.", "Spin–orbit coupling, which is left out, may narrow or close this gap.", "In our tests on 202 insulators with thallium, it took 0.15 eV off the gap in the median, and up to 1.0.", "HSE06 with spin–orbit coupling isn't set up here for magnets.", "Coordinates of k are in the reciprocal axes of the conventional cell.", "The remaining notes are on the crystal's structure and ground state.", "A partly filled 5f shell has several states in r²SCAN, and a calculation can end in one that is up to 0.1 eV per atom above the lowest, with another gap and another ranking of the magnetic orders. An order of the 5f electrons can distort a crystal far more here than it really does: in our tests it strained a cubic one by 3.5%.", "The ground state's moments on neptunium are the spins alone, without the orbital moments that spin–orbit coupling brings. The real moments on neptunium, and their order, may be quite different, or they may vanish.", "r²SCAN puts the filled 5f levels of neptunium too high and the empty ones too low, so the real gap may be much wider than r²SCAN's, as it was by 1.5 to 2 eV in our tests of three dioxides.", "The ground state's two gaps alone don't show whether spin–orbit coupling has inverted the bands.", "r²SCAN+rVV10 can choose the wrong magnetic order, or give one to a crystal that really has none."], "caution": "The crystal's structure or ground state is in some doubt; see the notes after the results.", "values": {"band_gap_eV": 0.58, "gap_type": "between opposite spins", "valence_top_at": "zone-boundary point k = (0, 0, 0.5)", "conduction_bottom_at": "Γ", "least_direct_gap_eV": 1.21, "least_direct_gap_at": "Γ", "band_gap_with_spin_orbit_eV": null}, "structure": {"cell": {"a": 13.711, "b": 18.485, "c": 9.689, "beta": 133.45}, "sites": [["K", "4g", 0, 0.2502, 0], ["Tl", "4h", 0, 0.1234, 0.5], ["Tl", "4h", 0, 0.3673, 0.5], ["Np", "2a", 0, 0, 0], ["Np", "2b", 0, 0.5, 0], ["Br", "4i", 0.0546, 0, 0.3391], ["Br", "4i", 0.4338, 0, 0.6612], ["Br", "8j", 0.078, 0.23, 0.3908], ["Br", "8j", 0.1855, 0.1068, 0.131], ["Br", "8j", 0.1909, 0.3932, 0.1316]], "relaxed_in": "r²SCAN+rVV10", "starting_structure": "a calculated one from the Alexandria database"}, "ground_state": {"method": "r²SCAN+rVV10", "program": "dft", "energy_above_hull_meV_per_atom": 106, "band_gap_eV": 0.1, "band_gap_with_spin_orbit_eV": 0.06, "magnetic_order": "ferromagnetic", "kind_of_order_is_decided_in_this_method": false}, "notes_on_the_results": {"notes": ["The valence top is in the majority spin, and the conduction bottom in the other.", "The remaining notes are on the crystal's structure and ground state.", "The crystal's relaxation began in space group P2/m with 12 atoms in the primitive cell, and didn't keep that symmetry.", "The magnetic order is undecided, since the lowest states are too close to rank with confidence.", "A run with spin–orbit coupling can settle in several states, so it was started both afresh and from the saved density of a run without the coupling. The start from the density gives the values with the coupling, since it ended 81 meV per Np atom below the fresh start, which had no gap, or one under 0.05 eV. These starts can't rule out a still lower state. Each run that read the density was on the DFT code, and its time includes a repeat of the run that saved it."]}, "run_times": {"this_property": ["HSE06 single point with band energies, 2 runs (24 atoms, 12 k-points, bands at 3 k-points, spin-polarised): 13 to 17 min each on 32 vCPUs (Intel Xeon).", "PBEsol+U single point, 2 runs (24 atoms, 4 k-points, spin-polarised): 43 s to 12 min each on 4 vCPUs (Intel Xeon).", "PBEsol+U search for the lowest filling of the orbitals (24 atoms, 4 k-points, spin-polarised, light settings): 7.3 min on 4 vCPUs (Intel Xeon).", "Together these used 17 vCPU-hours."]}}